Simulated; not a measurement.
{"formula": "Mn2SiO4", "space_group": "Pnma", "property": "the elastic constants, and the bulk, shear and Young's moduli, in a hybrid", "method": {"name": "small strains in a hybrid, starting from the crystal as relaxed in r²SCAN0", "program": "dft", "run_in": "r²SCAN0", "as_run": ["The DFT code strained the relaxed crystal in r²SCAN0. Its stresses aren't corrected for its coarse k-mesh, since r²SCAN may not hold this insulator's state."], "in_general": "The crystal is strained slightly along each independent direction, in the hybrid that relaxed it and its own magnetic order. Each cell's atoms are relaxed on a coarse k-mesh, and r²SCAN's change of stress on a fine one corrects for that, except in a magnetic or correlated insulator, or where a strain nearly closes r²SCAN's gap. The moduli are Hill's means at 0 K. The DFT code relaxes the crystal and each strained cell's atoms, and gives the stresses. Our own scripts combine them and fit the constants."}, "caution": "Some of these results are doubtful; see the notes after them.", "structure": {"cell": {"a": 10.528, "b": 6.236, "c": 4.874}, "sites": [["Mn", "4a", 0, 0, 0], ["Mn", "4c", 0.2192, 0.25, 0.4866], ["Si", "4c", 0.4035, 0.25, 0.9269], ["O", "4c", 0.0466, 0.25, 0.7108], ["O", "4c", 0.4066, 0.25, 0.2573], ["O", "8d", 0.1636, 0.5416, 0.2869]], "relaxed_in": "r²SCAN0", "starting_structure": "a measured one from the Crystallography Open Database"}, "values": {"bulk_modulus_in_GPa": 136, "shear_modulus_in_GPa": 58, "Young's_modulus_in_GPa": 151}, "notes_on_the_results": {"notes": ["The DFT code strained the relaxed crystal in r²SCAN0. Its stresses aren't corrected for its coarse k-mesh, since r²SCAN may not hold this insulator's state.", "Elastic constants in GPa (atoms relaxed under strains of about 1%, x along a and y in the plane of a and b): C₁₁ = 175, C₁₂ = 96.2, C₁₃ = 90.6, C₂₂ = 224, C₂₃ = 100, C₃₃ = 270, C₄₄ = 58.4, C₅₅ = 60.3, C₆₆ = 47.3.", "A polycrystal, by Hill's mean: bulk modulus 136 GPa, shear modulus 57.6 GPa, Young's modulus 151 GPa, Poisson's ratio 0.31."]}, "run_times": {"this_calculation": ["r²SCAN0 relaxation in a fixed cell for the elastic constants, 7 runs (28 atoms, 18 k-points, spin-polarised): from 6.0 min (3 steps) to 25 min (6 steps) on 16 vCPUs, summing to 1.8 h."]}}